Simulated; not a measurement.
{"formula": "Sr2HoRuO6", "space_group": "P2_1/c", "property": "refractive index and optical absorption", "method": {"name": "r²SCAN by independent particles, moved to HSE06's gap, without excitons, local fields, phonons or spin–orbit coupling", "program": "our DFT code", "known_error": "We have no test on magnets or with 4f electrons held in the core, and in our tests on 54 other crystals with direct gaps over 1.2 eV, it missed the refractive index measured below the gap by 3% on average."}, "notes": ["In a magnet one shift for all transitions is crude, and those within an ion's own shell, which colour many such crystals, are missing. The 4f electrons of Ho are held in the core, so every transition from or to them is missing, and the real crystal can absorb light below these onsets.", "The onsets share the error of HSE06's gap. In our one test on a magnet of a 4d or 5d metal HSE06's gap was about 2 eV wider than the measured one, and in 44 magnetic insulators of 3d metals it missed by 0.7 eV on average.", "Coordinates of k are in the reciprocal axes of the conventional cell.", "The remaining notes are on the crystal's structure and ground state.", "Ho is calculated as trivalent, with its 4f electrons held in the core, so their moment and levels are left out. Its PAW file is pslibrary's, regenerated with an added f projector that was set by agreement with VASP.", "r²SCAN can choose the wrong magnetic order, or give one to a crystal that really has none."], "caution": "The crystal's structure or ground state is in some doubt; see the notes after the results.", "values": {"refractive_index_at_long_wavelengths": 2.21, "electronic_permittivity": 4.9, "refractive_index_at_589_nm": 2.35, "refractive_index_at_589_nm_by_polarisation": {"at 11° from a": 2.34, "along b": 2.34, "at 24° from c": 2.38}, "birefringence_at_long_wavelengths": 0.023, "birefringence_at_589_nm": 0.048, "abbe_number": null, "onset_of_direct_absorption_at_1_per_μm_eV": 2.89, "onset_above_band_gap_eV": 0.53, "onset_of_direct_absorption_at_10_per_μm_eV": 3.06, "direct_absorption_at_589_nm_per_μm": 0, "efficiency_of_an_ideal_solar_cell_0.5_μm_thick_by_direct_absorption_percent": 5.8}, "structure": {"cell": {"a": 5.757, "b": 5.79, "c": 9.953, "beta": 125.02}, "sites": [["Sr", "4e", 0.2579, 0.0323, 0.7508], ["Ho", "2a", 0, 0, 0], ["Ru", "2d", 0.5, 0, 0.5], ["O", "4e", 0.1955, 0.0161, 0.2659], ["O", "4e", 0.2687, 0.7015, 0.0366], ["O", "4e", 0.3392, 0.2303, 0.038]], "relaxed_in": "r²SCAN", "starting_structure": "a measured one from the Crystallography Open Database"}, "ground_state": {"method": "r²SCAN", "program": "our DFT code", "energy_above_hull_meV_per_atom": 0, "magnetic_order_without_4f_moments": "antiferromagnetic"}, "notes_on_the_results": {"notes": ["Every transition is moved up by 1.27 eV, which makes the least direct gap 2.53 eV, as in HSE06. The band gap in HSE06 is 2.37 eV, and without phonons nothing is absorbed between the two.", "The transition across r²SCAN's least direct gap, at the zone-boundary point k = (0, 0, 0.5), is weak: its Kane energy 2|p|²/m is 0.01 eV, as a mean over polarisations. The first transition at that point whose mean Kane energy is 1 eV or more lies 0.99 eV higher.", "Direct absorption that is under 1 per μm, but can still matter in a thick piece, begins at the least direct gap of 2.53 eV.", "Some polarisation reaches 1 per μm at 2.87 eV, and at 2.97 eV all of them do, a spread of 0.11 eV. The first polarisation lies at 7° from c and the last perpendicular to the bc plane, 85° apart.", "Up to 10 eV, the mean ε₂, smoothed, has peaks of 4.6 at 3.2 eV, 6.6 at 4.4 eV and 5.9 at 8.8 eV.", "The mean index rises by 0.1609 from 656 to 486 nm, for an Abbe number of 8.4, which doesn't count, since the crystal absorbs at or near those wavelengths.", "Sunlight (AM1.5G) offers 8.0 mA/cm² above the band gap of 2.37 eV, of which a film 500 nm thick on a mirror, with no reflection at its front, absorbs 3.1 by direct transitions. With only the radiative loss of a perfect absorber with that gap, a film's efficiency would be 5.8%.", "The remaining notes are on the crystal's structure and ground state.", "Without a U, the gap in r²SCAN of a compound with moments on an open d shell can be several times too narrow.", "The ground state leaves out spin–orbit coupling, which is strong on Ru, and can change or remove the moments, and with them the order and any gap."]}, "run_times": {"this_property": ["Our DFT code, HSE06 single point with band energies (20 atoms, 30 k-points, bands at 8 k-points, spin-polarised): 9.2 min on 16 vCPUs (AMD EPYC).", "Our DFT code, r²SCAN single point with independent-particle optics, 2 runs (20 atoms, 150 k-points, spin-polarised): 74 s (1 k-point for the optics, 66 empty bands) and 18 min (99 empty bands) on 16 vCPUs (AMD EPYC).", "Together these used 7.6 vCPU-hours."]}}